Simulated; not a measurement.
{"formula": "Ca2ZrSnO6", "space_group": "R3", "property": "refractive index and optical absorption", "method": {"name": "r²SCAN by independent particles, moved to HSE06's gap, without excitons, local fields, phonons or spin–orbit coupling", "program": "dft", "known_error": "In our tests on 54 crystals with direct gaps over 1.2 eV, it missed the refractive index measured below the gap by 3% on average, while Abbe numbers were about a quarter too high, and absorption near the edge was often only half the measured."}, "notes": ["Coordinates of k are in the reciprocal axes of the conventional cell.", "The remaining notes are on the crystal's structure and ground state.", "The gap in r²SCAN is typically 20 to 30% too narrow, by our tests."], "structure": {"cell": {"a": 5.631, "c": 14.148}, "sites": [["Ca", "3a", 0, 0, 0], ["Ca", "3a", 0, 0, 0.4991], ["Zr", "3a", 0, 0, 0.2274], ["Sn", "3a", 0, 0, 0.7259], ["O", "9b", 0.0771, 0.344, 0.799], ["O", "9b", 0.0805, 0.732, 0.3002]], "relaxed_in": "r²SCAN", "starting_structure": "a calculated one from the Alexandria database"}, "values": {"refractive_index_at_long_wavelengths": 1.92, "electronic_permittivity": 3.68, "refractive_index_at_589_nm": 1.95, "refractive_index_at_589_nm_by_polarisation": {"across c": 1.96, "along c": 1.93}, "birefringence_at_long_wavelengths": 0.028, "birefringence_at_589_nm": 0.03, "abbe_number": 42, "onset_of_direct_absorption_at_1_per_μm_eV": 6.2, "onset_above_band_gap_eV": 0.21, "onset_of_direct_absorption_at_10_per_μm_eV": 6.46, "direct_absorption_at_589_nm_per_μm": 0, "efficiency_of_an_ideal_solar_cell_0.5_μm_thick_by_direct_absorption_percent": 0.0}, "ground_state": {"method": "r²SCAN", "program": "dft", "energy_above_hull_meV_per_atom": 21, "magnetic_order": "none"}, "notes_on_the_results": {"notes": ["Every transition is moved up by 1.09 eV, which makes the least direct gap 6.01 eV, as in HSE06. The band gap in HSE06 is 5.99 eV, and without phonons nothing is absorbed between the two.", "The transition across r²SCAN's least direct gap, at the zone-boundary point k = (0, 0.5, 1), is weak: its Kane energy 2|p|²/m is 0.04 eV, as a mean over polarisations (0.02 across c and 0.10 along c). The first transition at that point whose mean Kane energy is 1 eV or more lies 0.40 eV higher.", "Some polarisation reaches 1 per μm at 6.14 eV, and at 6.24 eV all of them do, a spread of 0.09 eV. By axis, it is first reached at 6.24 eV across c and 6.14 eV along c.", "Up to 13 eV, the mean ε₂, smoothed, has peaks of 5.8 at 7.6 eV, 5.2 at 9.5 eV and 4.7 at 11.1 eV.", "The onsets share the error of HSE06's gap. In our tests on crystals other than halides to which it gave 4 to 6 eV, HSE06 missed 14 measured band gaps by 0.4 eV on average, nearly always too narrow, and 28 edges of absorption by as much, either way.", "The remaining notes are on the crystal's structure and ground state.", "The crystal lies 21 meV per atom above another structure of this formula, one from our own calculations in space group P2_1/c."]}, "run_times": {"this_property": ["HSE06 single point with band energies (10 atoms, 50 k-points, bands at 4 k-points): 15 s on 16 vCPUs (AMD EPYC).", "r²SCAN single point with independent-particle optics, 2 runs (10 atoms, 5×5×5 k-mesh): 15 s (1 k-point for the optics, 34 empty bands) and 4.7 min (45 empty bands) on 4 vCPUs (AMD EPYC).", "Together these used 24 vCPU-minutes."]}}